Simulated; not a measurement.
{"formula": "ScMgSi", "space_group": "Pnma", "property": "magnetic ground state among collinear orders", "method": {"name": "r²SCAN", "program": "dft", "known_error": "On metals with no moment on V to Ni or in an f shell in our tests, it told rightly whether a magnet has a net moment or is an antiferromagnet in 4 of 7, gave moments to 7 of 18 that have no magnetic order, and made weak magnets' moments several times too large. Its competing phases and elements may have used any of our builds. Put on one zero, their energies agreed within 0.13 meV per atom in nine of ten, but about one magnetic run in fifty ended in another state."}, "notes": ["The moments are spins alone, and a site's is that within a sphere whose radius is about 0.4 of its atom's shortest bond.", "The polarisation is averaged over about 0.1 eV."], "caution": "Some of these results are doubtful; see the notes after them.", "structure": {"cell": {"a": 6.792, "b": 4.06, "c": 8.286}, "sites": [["Sc", "4c", 0.0346, 0.25, 0.1713], ["Mg", "4c", 0.1439, 0.25, 0.5597], ["Si", "4c", 0.2501, 0.25, 0.8706]], "relaxed_in": "r²SCAN", "starting_structure": "a calculated one from the Alexandria database"}, "values": {"magnetic_order": "ferromagnetic", "kind_of_order_is_decided_in_this_method": false, "net_moment_μB_per_formula_unit": 0.31, "magnetisation_T": 0.064, "site_moments_μB": {"Sc": 0.15}, "spin_polarisation_at_fermi_level_percent": 9, "list_of_orders": [{"order": "parallel spins", "energy_meV_per_magnetic_atom": 0}, {"order": "no moments", "energy_meV_per_magnetic_atom": 5.7}]}, "ground_state": {"method": "r²SCAN", "program": "dft", "energy_above_hull_meV_per_atom": 81}, "notes_on_the_results": {"notes": ["By their coarse meshes of k-points, the list's energies can be several meV off.", "The magnetic order is undecided, since the lowest states are too close to rank with confidence. One of them has no moments, and the values are for another. DFT often gives a metal weak moments that the real one lacks, so this one's may not be real.", "This is the lowest state found from ten collinear starts. The list's distances and energies, per Sc, are from rougher runs with fewer k-points, on the structure relaxed from parallel spins. With the two compared states relaxed and with the full k-points, the best other state lies 2.6 meV per Sc higher."]}}